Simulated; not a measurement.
{"formula": "Ni3(BO3)2", "space_group": "Pnnm", "property": "Bader charges", "method": {"name": "r²SCAN+U (U = 2.4 eV on Ni), with Bader's analysis of the density", "program": "our DFT code", "known_error": "In our tests on over 100 crystals, our DFT code's and VASP's mean charges of an element differed by 0.01 e in the median, and by about 0.3 e at most, in perchlorates, where our DFT code's match a calculation with all the electrons."}, "notes": ["Sites are numbered by element in the order of the structure's list, and are given only where an element's atoms differ by 0.05 e or more.", "A Bader charge is not an oxidation state: in a salt it's usually smaller, and in an alloy it also counts how the atoms share the space.", "Our own script averages the atoms' charges, and gives any maximum of the density on a bond between two like atoms of a non-metal or metalloid to those atoms.", "The remaining notes are on the crystal's structure and ground state.", "In our tests on oxides of divalent Mn or Ni, the gap in r²SCAN with a U was mostly too narrow, by up to 1.8 eV.", "r²SCAN+U can choose the wrong magnetic order, or give one to a crystal that really has none."], "values": {"mean_charges_e": {"Ni": 1.37, "B": 2.41, "O": -1.49}, "charges_of_unlike_sites_e": {"Ni1": 1.32, "Ni2": 1.39}, "mean_basin_volumes_Å3": {"Ni": 9.0, "B": 1.4, "O": 11.8}}, "structure": {"cell": {"a": 4.467, "b": 5.408, "c": 8.312}, "sites": [["Ni", "2a", 0, 0, 0], ["Ni", "4f", 0, 0.5, 0.1838], ["B", "4g", 0.4577, 0.254, 0], ["O", "4g", 0.2468, 0.6763, 0], ["O", "8h", 0.2007, 0.702, 0.3598]], "relaxed_in": "r²SCAN+U (U = 2.4 eV on Ni)", "starting_structure": "a measured one from the Crystallography Open Database"}, "ground_state": {"method": "r²SCAN+U", "program": "our DFT code", "energy_above_hull_meV_per_atom": 0, "magnetic_order": "antiferromagnetic"}, "run_times": {"this_property": ["Our DFT code, r²SCAN+U single point with Bader charges (44 atoms, 120 k-points, spin-polarised): 2.9 min on 16 vCPUs (AMD EPYC)."]}}